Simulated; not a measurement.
{"formula": "Ba2Ca3Sn4", "space_group": "P2_1/c", "property": "Mössbauer parameters", "of": {"nucleus": "119Sn"}, "method": {"name": "r²SCAN", "program": "dft", "known_error": "In our tests its isomer shifts missed 27 measured ones by 0.12 mm/s on average, and its splittings were typically a quarter off, and too large for tin(II)."}, "notes": ["The parameters are for atoms at rest. Velocities are for the γ ray of 23.87 keV. The splitting has the sign of eQVzz, for the excited level's tabulated quadrupole moment Q of −132 mb (Stone, IAEA, INDC(NDS)-0833, 2021). A site's number counts its element's sites in the structure's order.", "The isomer shift is against CaSnO₃ or SnO₂, from the density at the nucleus by a straight line that is fitted to the measured shifts of 27 sites. How well it ranks similar crystals hasn't been tested.", "Spin–orbit coupling is left out, which can move the gradients at and beside Sn. In our tests it moved some heavy elements' by next to nothing, and Bi's in Bi₂Se₃ by over half.", "Where the asymmetry is near 1, the signs and Vzz's axis say little."], "structure": {"cell": {"a": 8.877, "b": 8.799, "c": 8.435, "beta": 107.73}, "sites": [["Ba", "4e", 0.3063, 0.1724, 0.4289], ["Ca", "2a", 0, 0, 0], ["Ca", "4e", 0.2501, 0.6776, 0.2511], ["Sn", "4e", 0.0028, 0.6187, 0.8802], ["Sn", "4e", 0.4218, 0.5342, 0.6245]], "relaxed_in": "r²SCAN", "starting_structure": "a calculated one from the Alexandria database"}, "values": {"sites": {"Sn1": {"isomer_shift_mm_per_s": 1.96, "quadrupole_splitting_mm_per_s": -1.14, "Vzz_1e21_V_per_m2": 12.4, "asymmetry": 0.83, "Vzz_axis": "towards a neighbouring Sn"}, "Sn2": {"isomer_shift_mm_per_s": 2.03, "quadrupole_splitting_mm_per_s": -0.83, "Vzz_1e21_V_per_m2": 9.21, "asymmetry": 0.72, "Vzz_axis": "at 13° to its shortest bond (to Sn)"}}, "mean_isomer_shift_mm_per_s": 1.99}, "ground_state": {"method": "r²SCAN", "program": "dft", "energy_above_hull_meV_per_atom": 16, "magnetic_order": "none"}, "notes_on_the_results": {"notes": ["By Löwdin's projections, Sn1's valence shell holds 1.43 s and 3.24 p electrons, of which the p orbital along the axis of Vzz holds 0.90 electrons, and the two across it 1.17 each on average; Sn2's valence shell holds 1.44 s and 3.16 p electrons, of which the p orbital along the axis of Vzz holds 0.92 electrons, and the two across it 1.12 each on average. These counts move charge from anions to cations, so they compare only between sites with like neighbours, and to about 0.03 electron. In our tests such counts followed large changes of a gradient, but not always those of about 10%. In a few test crystals an s electron was worth about +3.6 mm/s of shift, and a p electron −0.4."]}, "run_times": {"this_property": ["r²SCAN single point with electric field gradients, 2 runs (18 atoms): 22 s (144 k-points) and 55 s (336 k-points) on 16 vCPUs (AMD EPYC).", "r²SCAN single point (18 atoms, 144 k-points): 36 s on 16 vCPUs (AMD EPYC).", "Together these used 30 vCPU-minutes."]}}